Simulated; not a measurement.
{"formula": "Be2SeS", "space_group": "I-42d", "property": "point defect", "of": {"defect": "interstitial H"}, "method": {"name": "r²SCAN supercell at one k-point, searched from several starting structures in PBEsol, corrected for its size, and set against HSE06's band edges", "program": "VASP 6.6.1, with our DFT code for the band edges and the permittivity, and pydefect 0.10.1 for the correction", "known_error": "Hydrogen's levels were 0.07 eV from measured ones on average in eight semiconductors, though in wide gaps it came out deep where a shallow state is also seen; formation energies were 0.5 eV off for Schottky and Frenkel pairs, nearly all in halides, and a like calculation of neutral oxygen vacancies was 0.8 eV off."}, "notes": ["Charges from +1 to −1 were calculated, in a supercell of 64 atoms whose images lie 10.0 Å apart. There, at one mean-value k-point, away from Γ, VASP relaxed ten defect structures with PBEsol, and then, with r²SCAN, the best at each charge that the defect held. A relaxation stops, often at its first step in the second functional, once it is predicted to gain under 4 meV more in the first or 8 meV in the second, and that gain is counted. One that runs out of steps may have up to 50 meV left. The size correction (after Kumagai and Oba) uses a static permittivity of 7.3.", "H₂ is taken as no richer than at 1000 K and 1 bar, and all else is at 0 K. Steam and hydrogen's other gaseous compounds are counted only as solids at 0 K, so in a crystal that hydrogen reduces easily the true formation energy is higher.", "Only its likeliest places were calculated, so a lower one may have been missed. Only the nearest neighbours are listed, so longer bonds may be left out. HSE06 often makes so wide a gap too narrow, by a few tenths of an eV or, in the widest, by over 2 eV, so levels may lie further from one edge or both than is given, and one just inside the true gap may be missed. The edges' error also passes into the formation energies of charged states, and of those with a shallow or localised carrier.", "The remaining notes are on the crystal's structure and ground state.", "The gap in r²SCAN is typically 20 to 30% too narrow, by our tests."], "values": {"host_band_gap_eV": 3.7, "stable_charges": [1, -1], "transition_levels": [{"charges": "+1/-1", "above_valence_band_eV": 1.9, "below_conduction_band_eV": 1.8}], "formation_energy_with_fermi_level_at_valence_band_top_eV": {"+1": 0.87, "0": 3.24, "-1": 4.66}, "formation_energy_with_fermi_level_in_mid_gap_eV": 2.71, "growth_for_these_energies": {"favours_the_defect": "most", "chemical_potentials_from_elements_at_0_K_eV": {"H": -0.71}, "in_equilibrium_with": ["H₂ gas at 1000 K and 1 bar"]}, "capture_of_a_carrier": {"charge_before": 0, "captures": "electron", "zero_phonon_line_eV": 2.28, "relaxation_energy_eV": 1.18, "mean_phonon_energy_meV": 40, "huang_rhys_factor": 29.2, "classical_barrier_to_nonradiative_capture_eV": 0.26, "emission_peak_if_radiative_eV": 1.1, "emission_width_at_300_K_eV": 0.64}}, "structure": {"cell": {"a": 5.015, "c": 10.022}, "sites": [["Be", "8d", 0.268, 0.25, 0.125], ["Se", "4a", 0, 0, 0], ["S", "4b", 0, 0, 0.5]], "relaxed_in": "r²SCAN", "starting_structure": "a calculated one from the Alexandria database"}, "ground_state": {"method": "r²SCAN", "program": "our DFT code", "energy_above_hull_meV_per_atom": 10, "magnetic_order": "none"}, "notes_on_the_results": {"notes": ["Aligned by the mean electrostatic potential, HSE06's valence-band top lies 0.38 eV below r²SCAN's, and its conduction-band bottom 0.04 eV above r²SCAN's, whose gap is 3.27 eV with the supercell's settings. Unless it is said below, a deep level stays put while those edges move, so its depth changes by that edge's shift.", "The level (+1/−1) takes more than one electron at once (negative U), and there the charge 0 lies 0.48 eV higher.", "At a charge of +1, it has 1 S at 1.35 Å, and one Be atom has moved 0.8 Å away from it. At a charge of −1, it has 2 Be at 1.43 Å.", "At a charge of 0 the defect can capture an electron from the conduction-band bottom, which frees 2.28 eV. The atoms then move, by 2.4 amu^½ Å in mass-weighted distance, and give 1.18 eV to phonons, so the emission peaks at 1.10 eV. Of that relaxation, 0.12 eV is the correction for the cell's size, mostly for the ions' polarisation beyond it. The motion and its forces are only those within the cell. By the forces that set off that motion, the phonons' mean energy is 40 meV, and so the Huang–Rhys factor is 29. That makes the band 0.52 eV wide at half its height in the cold, and 0.64 eV at 300 K. The two states' parabolas cross 0.26 eV up, which is the classical barrier to capture without light. Any error in HSE06's gap passes into these energies. This capture is at the level (0/−1), 1.41 eV above the valence-band top and 2.28 eV below the conduction-band bottom. That isn't among the levels above, since the state at a charge of 0 misses being stable by 0.48 eV where it comes nearest. In that state, with one unpaired electron and 49% of the atoms' spin on one H, it has 2 Be at 1.84 to 1.91 Å. Stiff modes rule the phonons' mean energy, so the Huang–Rhys factor is a lower bound. In our tests in GaN, this method's emission peaks were 0.15 to 0.9 eV too low."]}, "run_times": {"this_property": ["Our DFT code, r²SCAN single point (8 atoms, 75 k-points): 5 s on 4 vCPUs (Intel Xeon).", "Our DFT code, HSE06 single point with band energies (8 atoms, 75 k-points, bands at 1 k-point): 10 s on 16 vCPUs (AMD EPYC).", "Our DFT code, r²SCAN single point with band energies (8 atoms, 147 k-points, bands at 4 k-points): 6 s on 4 vCPUs (Intel Xeon).", "Our DFT code, r²SCAN DFPT Γ-point phonons, permittivity and Born charges with their ground state (8 atoms, 75 k-points, further k-points of its own for the field's response): 25 s on 4 vCPUs (AMD EPYC).", "pydefect, finite-size charge corrections, 12 runs: 1 to 3 s each on 4 vCPUs, summing to 25 s.", "Its runs, timed or not, include those on the perfect crystal, and any on an element, but not those behind its hull of competing phases."]}}